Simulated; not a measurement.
{"formula": "LiFePO4", "space_group": "Pnma", "property": "Bader charges", "method": {"name": "r²SCAN+U (U = 2.5 eV on Fe), with Bader's analysis of the density", "program": "our DFT code", "known_error": "In our tests on over 100 crystals, our DFT code's and VASP's mean charges of an element differed by 0.01 e in the median, and by about 0.3 e at most, in perchlorates, where our DFT code's match a calculation with all the electrons."}, "notes": ["A Bader charge is not an oxidation state: in a salt it's usually smaller, and in an alloy it also counts how the atoms share the space.", "Our own script averages the atoms' charges, and gives any maximum of the density on a bond between two like atoms of a non-metal or metalloid to those atoms.", "The remaining notes are on the crystal's structure and ground state.", "In our tests on oxides, the gap in r²SCAN with a U missed measured ones by 0.5 eV on average, and was about as often too wide as too narrow.", "r²SCAN+U can choose the wrong magnetic order, or give one to a crystal that really has none."], "values": {"mean_charges_e": {"Li": 0.91, "Fe": 1.54, "P": 3.86, "O": -1.58}, "mean_basin_volumes_Å3": {"Li": 3.1, "Fe": 10.1, "P": 2.8, "O": 14.2}}, "structure": {"cell": {"a": 10.318, "b": 6.01, "c": 4.688}, "sites": [["Li", "4a", 0, 0, 0], ["Fe", "4c", 0.2186, 0.25, 0.4717], ["P", "4c", 0.4063, 0.25, 0.9169], ["O", "4c", 0.044, 0.25, 0.7102], ["O", "4c", 0.4051, 0.25, 0.2419], ["O", "8d", 0.1651, 0.5462, 0.2844]], "relaxed_in": "r²SCAN+U (U = 2.5 eV on Fe)", "starting_structure": "a measured one from the Crystallography Open Database"}, "ground_state": {"method": "r²SCAN+U", "program": "our DFT code", "energy_above_hull_meV_per_atom": 0, "magnetic_order": "antiferromagnetic"}, "run_times": {"this_property": ["Our DFT code, r²SCAN+U single point with Bader charges (28 atoms, 120 k-points, spin-polarised): 54 s on 16 vCPUs (AMD EPYC)."]}}